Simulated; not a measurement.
{"formula": "Ca3NbO6", "space_group": "R-3", "property": "magnetic moments under pressure", "method": {"name": "r²SCAN, from cells of slightly less and more volume with the shape and atoms relaxed, at 0 K", "program": "dft", "known_error": "In our tests of r²SCAN on three strongly magnetic metals, the net moment's fall with pressure was within 12% of the measured one in two of them, but three times too small in YFe₂, and in 29 crystals whose d ln m/d ln V was 1 or more, another meta-GGA found no magnetic order in half, and typically differed by a factor of two in the rest."}, "notes": ["The remaining notes are on the crystal's structure and ground state.", "Without a U, r²SCAN can turn an insulating oxide or halide with moments into a metal.", "r²SCAN can give a metal moments that are too large, or that the real one lacks, and can choose the wrong order."], "caution": "The crystal's structure or ground state is in some doubt; see the notes after the results.", "values": {"log_moment_slope_with_log_volume": 0.19, "hydrostatic_bulk_modulus_GPa": 109}, "structure": {"cell": {"a": 9.479, "c": 11.047}, "sites": [["Ca", "18f", 0.0399, 0.2688, 0.2055], ["Nb", "3a", 0, 0, 0], ["Nb", "3b", 0, 0, 0.5], ["O", "18f", 0.026, 0.1791, 0.8918], ["O", "18f", 0.0282, 0.1907, 0.4038]], "relaxed_in": "r²SCAN", "starting_structure": "a calculated one from the Alexandria database"}, "ground_state": {"method": "r²SCAN", "program": "dft", "energy_above_hull_meV_per_atom": 99, "magnetic_order": "ferromagnetic", "kind_of_order_is_decided_in_this_method": false}, "notes_on_the_results": {"notes": ["With 2% less and more volume (steps of 0.02 in ln V), and the shape and atoms relaxed, in the same magnetic order, the pressure changes by +2.28 and −2.08 GPa, which is a bulk modulus of 109 GPa. Each 1% of volume changes a by 0.29% and c by 0.42%.", "The integral of the spin density's size, which is 0.12 μB per atom, changes by −0.38% when squeezed and by +0.38% when stretched, so d ln m/d ln V is 0.19. The net moment doesn't change.", "The remaining notes are on the crystal's structure and ground state.", "The magnetic order is undecided, since the lowest states are too close to rank with confidence."]}, "run_times": {"this_property": ["r²SCAN relaxation in a fixed cell, 5 runs (20 atoms, 324 k-points, spin-polarised): from 27 s (1 step) to 50 s (4 steps) on 16 vCPUs (AMD EPYC), summing to 3.2 min."]}}